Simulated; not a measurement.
{"formula": "SmSbO4", "space_group": "P2_1/c", "property": "band gap", "method": {"name": "HSE06, without phonons or spin–orbit coupling, but for the values that name the coupling", "program": "our DFT code"}, "notes": ["HSE06's band edges were sought on its k-mesh, at points where the ground state's bands lie at or near their edges, and where its own levels pointed to a narrower gap. So a place that symmetry doesn't fix is usually taken from those bands, and is only rough.", "Real 4f levels can lie within the gap, and absorb light below it.", "Coordinates of k are in the reciprocal axes of the conventional cell.", "The remaining notes are on the crystal's structure and ground state.", "Sm is calculated as trivalent, with its 4f electrons held in the core, so their moment and levels are left out. Its PAW file is pslibrary's, regenerated with an added f projector that was set by agreement with VASP.", "Sm's empty 4f level may really lie below the conduction band, and narrow the gap.", "The ground state's values with spin–orbit coupling are our DFT code's without it, plus the changes that VASP finds in r²SCAN, since our DFT code can't add it with our PAW files that hold 4f electrons in the core."], "caution": "Some of these results are doubtful; see the notes after them.", "structure": {"cell": {"a": 7.641, "b": 5.447, "c": 7.596, "beta": 99.67}, "sites": [["Sm", "4e", 0.1478, 0.2251, 0.396], ["Sb", "4e", 0.3368, 0.731, 0.1966], ["O", "4e", 0.1183, 0.5224, 0.1735], ["O", "4e", 0.1742, 0.4996, 0.626], ["O", "4e", 0.3317, 0.6332, 0.9427], ["O", "4e", 0.4373, 0.0909, 0.8013]], "relaxed_in": "r²SCAN", "starting_structure": "a calculated one from the Materials Project"}, "values": {"band_gap_eV": 4.24, "gap_type": "indirect", "valence_top_at": "near k = (0.37, 0, −0.52)", "conduction_bottom_at": "Γ", "least_direct_gap_eV": 4.28, "least_direct_gap_at": "Γ", "band_gap_with_spin_orbit_eV": 4.24, "least_direct_gap_with_spin_orbit_eV": 4.27}, "ground_state": {"method": "r²SCAN", "program": "our DFT code", "energy_above_hull_meV_per_atom": 0, "band_gap_eV": 3.22, "band_gap_with_spin_orbit_eV": 3.22, "magnetic_order_without_4f_moments": "none"}, "notes_on_the_results": {"notes": ["Spin–orbit coupling doesn't change the gap in VASP's r²SCAN on this structure, and so is taken not to change HSE06's. That is only an estimate. The least direct gap with it is estimated in the same way. The coupling can't be added in our DFT code, since our PAW files with 4f electrons in the core are only scalar-relativistic.", "The remaining notes are on the crystal's structure and ground state.", "Learned potentials relaxed some other structures of this formula and put them higher, and DFT didn't calculate them, so one may still be lower."], "on_the_method": {"known_error": "In our tests on crystals other than halides to which it gave 4 to 6 eV, HSE06 missed 14 measured band gaps by 0.4 eV on average, nearly always too narrow, and 28 edges of absorption by as much, either way."}}, "run_times": {"this_property": ["Our DFT code, HSE06 single point with band energies (24 atoms, 18 k-points, bands at 8 k-points): 2.6 min on 16 vCPUs (AMD EPYC)."]}}